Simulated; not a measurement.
{"material": "amorphous Ge₃₄As₃₃Se₃₃", "family": "selector and phase-change alloys", "design": {"base": "Ge", "second": "Se", "second_percent": 33, "third": "As", "third_percent": 33, "fourth": null, "fourth_percent": 0}, "nominal_atomic_percent": {"As": 33.0, "Ge": 34.0, "Se": 33.0}, "method": "One cell of this glass, which learned potentials quenched from the melt and DFT then relaxed. One cell's values scatter about the glass's. The melts were cooled under a load, which was chosen to bring six trial glasses near their measured densities. So fast a quench leaves more disorder than a real glass has, and the composition may really crystallise or unmix. VASP then calculated the cells in r²SCAN+rVV10 at one k-point, without spin. A cell counts as relaxed if no force is over 0.15 eV/Å. A learned potential proposes how the ions follow a strain or a field, and directions in which it slides are pinned. That can leave one cell's modulus a fifth too high. The moduli are Voigt's averages, an upper bound. Neighbours are counted within 0.4 Å of the sum of their covalent radii but not across four-membered rings, and their means are over the atoms. The mean bond length averages each kind of bond's median. The formation energy is from the elements' crystals and molecules, whose runs had their own cutoff and k-meshes, with no correction. The electrons' responses are plain r²SCAN's. The spectrum is of independent electrons on a finer mesh, with the empty bands raised by HSE06's shift. Tauc's line is fitted where α is 100,000 to 400,000 per cm. The index is at 1550 nm, from that spectrum alone. The index leaves out the defects' absorption, below the Tauc gap or under 0.25 eV in r²SCAN. A nearly gapless cell's index can be a fifth from the others'.", "check_against_measurements": {"summary": "Against measurements on chalcogenide films and glasses, this method's mean error, and its root-mean-square error in a change, were: density 3% low and 4% (32 cases, and 1 with no value); Young's modulus 14% low and 20% (32 cases); index 7% high and 11% (18 cases); dielectric constant κ 4% high and 24% (8 cases, and 2 with no value); Tauc gap 22% low and 29% (27 cases). Over amorphous materials of all sorts, they were 1% high and 2% for 50 bond lengths, and 1% high and 13% for 53 coordination numbers. Between like materials the Tauc gap did no better than predicting no change. There were too few cases to judge dielectric constant κ. No formation energy or thermal conductivity was compared.", "properties": {"density": {"bar": "met", "least_change_taken_as_resolved": "10%"}, "Young's modulus": {"bar": "missed, with an error in a change of 20%, against a bar of 13% and 44% for predicting no change", "least_change_taken_as_resolved": "22%"}, "refractive index": {"bar": "missed, with an error in a change of 11%, against a bar of 3.5% and 22% for predicting no change", "least_change_taken_as_resolved": "13%"}, "mean bond length": {"bar": "missed, with an error in a change of 2.7% among films, against a bar of 2% and 22% for predicting no change", "least_change_taken_as_resolved": "4%"}, "mean coordination number": {"bar": "missed, with an error in a change of 13% (15% among films), against a bar of 10% and 69% for predicting no change", "least_change_taken_as_resolved": "17%"}}, "failed": {"Tauc gap, between like materials": "an error in a change of 29%, against a bar of 9% and 24% for predicting no change"}}, "atoms_in_the_cell": {"As": 32, "Ge": 33, "Se": 32}, "density_g_per_cm3": 4.793, "youngs_modulus_gpa": 35.991, "mean_coordination": 3.072, "mean_bond_length_angstrom": 2.451, "formation_energy_ev_per_atom": -0.041, "static_dielectric_constant": 16.632, "refractive_index": 3.893, "tauc_gap_ev": 0.733, "bulk_modulus_gpa": 24.556, "shear_modulus_gpa": 14.331, "electronic_dielectric_constant": 12.328, "hse06_gap_between_levels_at_gamma_ev": 0.773, "failures": [], "structure_from_the_learned_potential": {"cubic_cell_side_angstrom": 13.664, "positions_angstrom": {"As": [[3.193, 7.839, 0.177], [13.311, 7.617, 12.573], [1.485, 1.323, 8.405], [6.1, 6.661, 9.142], [9.68, 11.905, 13.164], [4.054, 6.49, 5.925], [13.33, 3.609, 1.114], [1.445, 0.359, 2.315], [4.803, 3.214, 0.172], [7.224, 11.141, 1.724], [1.156, 0.862, 4.708], [1.017, 8.962, 6.55], [7.338, 6.414, 5.677], [5.084, 6.919, 3.454], [8.954, 13.133, 3.424], [8.364, 7.976, 11.59], [13.524, 13.612, 12.278], [8.286, 8.881, 4.22], [3.582, 6.133, 12.122], [12.472, 7.334, 1.237], [11.287, 0.866, 7.997], [12.529, 3.638, 3.465], [1.439, 9.305, 12.815], [4.16, 9.186, 3.383], [5.72, 5.395, 13.061], [10.305, 12.801, 9.478], [0.673, 12.312, 5.647], [10.045, 10.056, 2.94], [9.062, 4.864, 0.648], [12.423, 1.324, 4.267], [12.692, 13.576, 2.243], [5.779, 5.154, 7.163]], "Ge": [[11.536, 9.216, 4.937], [3.394, 12.234, 5.797], [7.741, 12.618, 11.811], [6.088, 9.115, 12.114], [0.891, 4.542, 4.627], [2.101, 8.732, 10.442], [2.143, 3.87, 7.724], [10.323, 8.432, 1.162], [9.727, 6.02, 6.354], [11.116, 13.361, 11.745], [3.495, 2.544, 11.761], [8.475, 2.934, 5.064], [8.351, 7.979, 9.118], [12.784, 11.22, 3.914], [4.465, 7.915, 10.657], [9.299, 5.505, 11.941], [3.819, 0.375, 8.998], [12.429, 1.452, 0.293], [5.176, 9.576, 0.851], [6.76, 0.008, 4.48], [1.578, 10.265, 8.584], [3.092, 6.29, 2.19], [2.586, 11.799, 2.795], [3.173, 9.737, 5.623], [10.059, 9.526, 12.636], [1.768, 6.762, 7.521], [6.326, 10.287, 3.811], [9.46, 10.064, 6.03], [0.253, 1.682, 10.501], [13.476, 13.342, 7.686], [11.568, 5.163, 0.433], [6.29, 4.751, 10.758], [5.67, 12.887, 1.186]], "Se": [[11.985, 9.211, 11.323], [5.073, 0.738, 2.935], [8.438, 3.886, 10.449], [10.129, 3.676, 6.57], [7.393, 4.74, 3.993], [8.23, 10.129, 8.124], [2.989, 3.649, 5.323], [0.8, 10.129, 2.542], [6.278, 11.059, 10.774], [0.007, 5.071, 6.826], [3.566, 11.609, 8.357], [9.87, 12.436, 5.64], [6.938, 1.573, 6.242], [3.298, 0.22, 11.429], [6.121, 11.744, 5.72], [1.311, 3.543, 11.541], [4.76, 3.225, 9.814], [13.441, 11.623, 9.352], [6.617, 0.58, 13.157], [1.196, 6.675, 3.597], [10.263, 1.624, 12.978], [11.281, 6.797, 4.695], [0.889, 6.797, 9.795], [3.681, 11.624, 0.435], [8.416, 7.016, 1.415], [10.342, 6.871, 8.501], [11.62, 5.238, 11.671], [4.866, 8.591, 6.875], [2.952, 3.985, 1.493], [11.918, 2.604, 9.532], [9.329, 1.877, 3.125], [8.23, 0.276, 9.878]]}}, "structure_relaxed_by_dft": {"cubic_cell_side_angstrom": 13.638, "positions_angstrom": {"As": [[3.241, 7.869, 0.257], [13.363, 7.597, 12.645], [1.425, 1.255, 8.331], [6.065, 6.587, 9.153], [9.62, 11.888, 13.064], [4.06, 6.576, 5.887], [13.327, 3.584, 1.06], [1.328, 0.4, 2.22], [4.797, 3.176, 0.203], [7.431, 11.468, 1.962], [0.955, 0.926, 4.614], [1.027, 8.884, 6.557], [7.425, 6.442, 5.836], [5.142, 7.043, 3.442], [8.889, 13.158, 3.383], [8.339, 7.896, 11.62], [13.479, 13.6, 12.169], [8.2, 8.814, 4.265], [3.568, 6.141, 12.179], [12.432, 7.33, 1.295], [11.21, 0.835, 7.909], [12.499, 3.605, 3.381], [1.486, 9.34, 12.83], [4.126, 9.289, 3.403], [5.72, 5.345, 13.052], [10.236, 12.727, 9.382], [0.633, 12.32, 5.579], [10.006, 10.02, 3.023], [9.064, 4.826, 0.642], [12.182, 1.256, 4.104], [12.527, 13.491, 2.092], [5.694, 5.138, 7.131]], "Ge": [[11.513, 9.133, 4.961], [3.307, 12.279, 5.779], [7.664, 12.649, 11.769], [6.083, 9.126, 12.064], [0.955, 4.421, 4.579], [2.086, 8.703, 10.444], [2.206, 3.785, 7.693], [10.292, 8.441, 1.191], [9.797, 5.908, 6.351], [11.058, 13.35, 11.64], [3.504, 2.503, 11.739], [8.48, 2.986, 4.873], [8.359, 7.852, 9.173], [12.73, 11.143, 3.861], [4.456, 7.883, 10.627], [9.321, 5.447, 11.9], [3.718, 0.336, 9.024], [12.351, 1.452, 0.221], [5.233, 9.474, 0.89], [6.764, 0.071, 4.532], [1.58, 10.212, 8.572], [3.163, 6.275, 2.25], [2.572, 11.866, 2.782], [3.14, 9.771, 5.643], [10.042, 9.484, 12.599], [1.868, 6.709, 7.583], [6.341, 10.348, 3.887], [9.435, 9.903, 6.111], [0.209, 1.705, 10.416], [13.379, 13.244, 7.638], [11.564, 5.168, 0.435], [6.293, 4.696, 10.742], [5.713, 13.004, 1.273]], "Se": [[12.046, 9.203, 11.385], [5.034, 0.854, 3.011], [8.448, 3.846, 10.386], [10.239, 3.565, 6.371], [7.354, 4.889, 4.025], [8.25, 9.995, 8.23], [3.079, 3.558, 5.329], [0.863, 10.134, 2.477], [6.132, 11.114, 10.773], [0.102, 4.992, 6.805], [3.563, 11.583, 8.348], [9.829, 12.232, 5.816], [7.031, 1.68, 6.231], [3.255, 0.171, 11.456], [6.126, 11.793, 5.806], [1.332, 3.523, 11.517], [4.842, 3.103, 9.8], [13.337, 11.501, 9.271], [6.626, 0.695, 13.149], [1.213, 6.589, 3.564], [10.203, 1.668, 12.828], [11.36, 6.724, 4.737], [0.807, 6.793, 9.806], [3.837, 11.62, 0.482], [8.419, 6.971, 1.424], [10.375, 6.772, 8.503], [11.661, 5.271, 11.638], [4.861, 8.656, 6.909], [2.916, 4.025, 1.484], [11.857, 2.618, 9.414], [9.033, 2.027, 2.778], [8.175, 0.274, 9.796]]}}, "run_times": ["melt and quench on a learned NEP in LAMMPS, and an anneal on PET-MAD-S 1.6, 6 runs (97 to 103 atoms): 1,779 to 1,918 s each on 4 vCPUs (AMD EPYC).", "r²SCAN+rVV10 relaxation in VASP, 6 runs (97 to 103 atoms): 449 to 1,033 s each on 16 vCPUs (AMD EPYC, Intel Xeon).", "r²SCAN response to a field in VASP, 3 runs (97 to 103 atoms): 2,469 to 2,919 s each on 16 vCPUs (AMD EPYC).", "r²SCAN+rVV10 force constants in VASP, 3 runs (97 to 103 atoms): 417 to 787 s each on 16 vCPUs (AMD EPYC, Intel Xeon).", "r²SCAN+rVV10 elastic constants in VASP, 6 runs (97 to 103 atoms): 646 to 1,261 s each on 16 vCPUs (AMD EPYC, Intel Xeon).", "HSE06 levels in VASP, 4 runs (97 to 103 atoms): 203 to 239 s each on 16 vCPUs (AMD EPYC).", "r²SCAN optical spectrum in VASP, 4 runs (97 to 103 atoms): 373 to 829 s each on 16 vCPUs (AMD EPYC, Intel Xeon).", "r²SCAN response to a field in VASP, with no result: 7,789 s on 16 vCPUs (AMD EPYC)."]}